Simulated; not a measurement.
{"formula": "Ba2MnUO6", "space_group": "Fm-3m", "property": "surface energy and band edges", "of": {"face": "(2 1 0)", "terminations": ["O (out of MnUO4), with Ba2O (out of Ba2O2) at 0.92 Å and MnUO4 at 1.87 Å beneath it as cut", "O (out of Ba2O2), with MnUO3 (out of MnUO4) at 0.94 Å and Ba2O2 at 1.88 Å beneath it as cut"]}, "method": {"name": "r²SCAN+U (U = 1.7 eV on Mn and 1 eV on uranium) on a slab, with HSE06 for the band edges that are marked so", "program": "dft", "known_error": "Magnets with a gap are untested, and on ten faces of other crystals ionisation energies were on average 0.8 eV too low in r²SCAN and 0.4 eV off in HSE06, and up to 1.7 and 1.1 too low. No slab in those tests had a U."}, "notes": ["The slab was started in the crystal's magnetic order, and no other was tried at the face.", "The band edges are the crystal's own, and leave out the face's states in the gap, which either side may hold.", "The moments are sizes, for each element's outermost atoms, however deep those lie. Each is within a sphere whose radius is about 0.4 of its atom's shortest bond, so a change in that bond at the face changes the value by that alone.", "The cut isn't flat, but goes round some atoms.", "The cut breaks 24.9 Ba–O (3.00 Å), 6.2 Mn–O (2.16 Å) and 1.2 U–O (2.09 Å) bonds per nm², for the two new faces together.", "The slab's two sides differ, so its energy and stress are their means, and any pair of numbers is in the order of the terminations.", "With a U, the d or f electrons at a face may have several states, and no other was sought.", "The slab is bare and stoichiometric. A learned potential (PET-OMat) chose its cut and starting positions, from which r²SCAN+U relaxed it, with its middle held. A reconstruction may have been missed.", "The remaining notes are on the crystal's structure and ground state.", "In our tests on oxides of divalent Mn or Ni, the gap in r²SCAN with a U was mostly too narrow, by up to 1.8 eV.", "r²SCAN+U can choose the wrong magnetic order, or give one to a crystal that really has none."], "structure": {"cell": {"a": 8.484}, "sites": [["Ba", "8c", 0.25, 0.25, 0.25], ["Mn", "4a", 0, 0, 0], ["U", "4b", 0.5, 0.5, 0.5], ["O", "24e", 0.2542, 0, 0]], "relaxed_in": "r²SCAN+U (U = 1.7 eV on Mn and 1 eV on uranium)", "starting_structure": "a calculated one from the Materials Project", "slab": {"atoms": 90, "thickness_A": 17.1, "surface_cell": {"a": 8.48, "b": 10.39, "gamma": 114.1}}}, "values": {"mean_surface_energy_J_per_m2": 0.92, "ionisation_energy_eV": [3.67, 3.97], "electron_affinity_eV": [2.55, 2.85], "ionisation_energy_hse06_eV": [4.2, 4.47], "electron_affinity_hse06_eV": [1.88, 2.16], "filled_surface_states_above_valence_top_eV": 0.27, "mean_tensile_surface_stress_averaged_over_directions_N_per_m": 0.9, "outer_atoms_move_out_from_slab_middle_A": [{"O": -0.22}, {"O": -0.17}], "moment_within_spheres_of_topmost_atoms_μB": [{"Mn": 3.91}, {"Mn": 3.91}], "their_moment_within_spheres_in_the_crystal_μB": [{"Mn": 4.16}, {"Mn": 4.16}]}, "ground_state": {"method": "r²SCAN+U", "program": "dft", "energy_above_hull_meV_per_atom": 0, "magnetic_order": "ferromagnetic"}, "notes_on_the_results": {"notes": ["The band edges in HSE06 rest on its gap for the crystal, of 2.31 eV. Spin–orbit coupling, which is left out, may narrow this gap, as it does those of UO₃'s forms by 0.4 to 1.0 eV (Wei et al., 2025). Without it, HSE06's gaps for four of those are 0.3 to 1.3 eV wider than the measured ones.", "The values leave out spin–orbit coupling, which takes the crystal's gap from 1.12 to 1.03 eV, and can move both band edges."]}, "run_times": {"this_property": ["The learned potential PET-OMat, first guess at the structure, which DFT may not use (10 atoms): 12 s on 4 vCPUs (AMD EPYC).", "The learned potential PET-OMat, screening and relaxations of candidate slabs, 4 runs (at most 96 atoms): from 56 s (1 face) to 3.1 min (8 faces) on 16 vCPUs (AMD EPYC), summing to 7.0 min.", "r²SCAN+U single point, 12 runs (spin-polarised): from 23 s (10 atoms, 117 k-points) to 21 min (90 atoms, 9 k-points, cell with vacuum) on 16 vCPUs (AMD EPYC), summing to 54 min.", "r²SCAN+U single point, 2 runs (spin-polarised, cell with vacuum): 4.1 min (100 atoms, 15 k-points) and 7.1 min (90 atoms, 16 k-points) on 32 vCPUs (AMD EPYC).", "r²SCAN+U single point, 4 runs (spin-polarised): from 32 s (10 atoms, 96 k-points) to 1.8 min (30 atoms, 9 k-points, cell with vacuum) on 4 vCPUs (AMD EPYC), summing to 4.2 min.", "r²SCAN+U relaxation in a fixed cell, 7 runs (spin-polarised, cell with vacuum): from 1.7 min (30 atoms, 9 k-points, 5 steps) to 72 min (90 atoms, 9 k-points, 12 steps) on 16 vCPUs (AMD EPYC), summing to 1.8 h.", "r²SCAN+U relaxation in a fixed cell (100 atoms, 12 k-points, spin-polarised, cell with vacuum, 12 steps): 30 min on 32 vCPUs (AMD EPYC).", "r²SCAN+U single point with band energies, 2 runs (spin-polarised, cell with vacuum): 7.2 min (100 atoms, 15 k-points, bands at 18 k-points) and 12 min (90 atoms, 16 k-points, bands at 15 k-points) on 32 vCPUs (Intel Xeon).", "r²SCAN+U single point with band energies (10 atoms, 4×4×4 k-mesh, bands at 1 k-point, spin-polarised): 10 s on 4 vCPUs (AMD EPYC).", "r²SCAN+U single point with band energies, 2 runs (50 atoms, 25 k-points, spin-polarised, cell with vacuum): 5.1 min (bands at 28 k-points) and 5.3 min (bands at 17 k-points) on 16 vCPUs (AMD EPYC).", "HSE06 single point with band energies (10 atoms, 4×4×4 k-mesh, bands at 1 k-point, spin-polarised): 45 s on 16 vCPUs (AMD EPYC).", "HSE06 single point (60 atoms, 4 k-points, spin-polarised, cell with vacuum): 72 min on 32 vCPUs (AMD EPYC).", "HSE06 single point, 2 runs (30 atoms, 9 k-points, spin-polarised, cell with vacuum): 29 to 30 min each on 16 vCPUs (AMD EPYC).", "Together these used 135 vCPU-hours.", "These runs were for 4 cuts of its faces together."]}}